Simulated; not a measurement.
{"material": "amorphous Fe₇₂Co₁₇P₁₁", "nominal_atomic_percent": {"Co": 17.0, "Fe": 72.0, "P": 11.0}, "how_its_cells_were_made": "The learned potential PET-OMat-S 1.0 cooled 4 melts of about 100 atoms (starting temperature 1600 to 1800 K) at 18 to 20 K/ps, with its pressure corrected to DFT's, to 45% of their starting temperature, and then to 300 K in a few ps. VASP, in r²SCAN at one k-point, with collinear spin from a ferromagnetic start, then relaxed each glass's atoms and volume at 0 K. So fast a quench leaves more disorder than a real glass has, and the composition may really crystallise or unmix.", "cell": "Number 1 of 4. One cell's values scatter about the glass's.", "atoms_in_the_cell": {"Co": 17, "Fe": 72, "P": 11}, "structure": {"method": "A learned potential's quench, relaxed in r²SCAN by VASP.", "cubic_cell_side_angstrom": 10.579, "positions_angstrom": {"Co": [[6.18, 5.99, 0.88], [3.16, 3.16, 9.34], [5.6, 2.17, 9.46], [6.48, 0.69, 0.78], [7.27, 7.02, 3.19], [0.54, 1.53, 6.47], [1.97, 2.49, 4.52], [6.09, 8.67, 0.58], [0.38, 1.8, 2.23], [5.41, 5.6, 7.13], [8.62, 3.03, 2.56], [6.89, 0.38, 4.89], [5.22, 10.29, 6.5], [9.07, 1.37, 0.65], [7.75, 6.96, 5.91], [4.08, 8.56, 5.35], [3.93, 7.55, 1.08]], "Fe": [[9.89, 3.68, 0.52], [3.66, 9.38, 10.09], [4.84, 7.17, 9.34], [0.05, 10.5, 10.33], [0.6, 10.54, 4.39], [5.01, 3.3, 7.45], [8.74, 9.05, 3.95], [3.25, 9.18, 7.7], [5.71, 4.53, 9.59], [1.73, 0.83, 8.54], [10.31, 8.12, 10.13], [4.09, 1.07, 7.94], [10.1, 2.35, 4.37], [2.22, 5.97, 1.99], [1.76, 8.64, 5.64], [5.65, 7.98, 7.14], [1.02, 2.17, 10.38], [5.53, 6.2, 4.82], [4.13, 3.85, 3.49], [8.19, 7.3, 0.18], [3.74, 1.26, 10.57], [3.82, 5.16, 0.35], [1.57, 5.17, 7.71], [8.49, 5.35, 2.03], [1.5, 4.66, 10.33], [1.72, 8.4, 1.09], [10.5, 9.79, 7.63], [10.11, 5.76, 9.23], [4.74, 10.42, 4.12], [4.44, 1.98, 5.39], [5.72, 10.22, 9.08], [6.48, 8.68, 4.94], [7.33, 6.08, 8.57], [6.43, 4.4, 2.86], [0.83, 7.47, 7.7], [2.27, 6.9, 9.69], [0.07, 4.39, 2.94], [8.37, 9.89, 9.47], [8.98, 7.74, 8.11], [9.53, 1.32, 8.41], [6.01, 3.73, 5.22], [9.11, 0.49, 5.75], [2.49, 2.73, 7.03], [0.54, 4.0, 5.78], [8.34, 9.52, 1.25], [10.55, 9.84, 2.15], [8.93, 2.95, 6.53], [7.17, 3.16, 0.72], [3.12, 6.83, 4.11], [0.09, 6.14, 1.09], [2.64, 9.35, 3.31], [4.79, 3.06, 1.18], [6.8, 1.45, 7.15], [3.28, 6.86, 6.86], [9.67, 5.63, 6.84], [8.23, 3.55, 8.77], [5.03, 8.15, 3.04], [2.68, 0.37, 5.78], [3.3, 1.41, 2.99], [4.45, 10.19, 1.65], [8.66, 0.73, 3.01], [0.24, 3.33, 8.32], [0.75, 7.85, 3.46], [2.3, 3.23, 1.68], [1.11, 6.31, 5.43], [9.92, 8.26, 5.83], [8.34, 4.57, 4.6], [3.45, 4.62, 5.81], [9.5, 6.49, 4.19], [7.69, 9.56, 6.99], [5.94, 1.82, 3.01], [1.98, 0.32, 1.25]], "P": [[2.01, 4.69, 3.98], [9.38, 7.68, 2.11], [7.78, 2.33, 4.56], [7.58, 1.43, 9.55], [1.55, 9.12, 9.27], [6.6, 9.91, 2.75], [8.07, 5.08, 10.42], [6.9, 8.22, 9.06], [7.41, 4.71, 6.8], [3.69, 5.21, 8.53], [4.67, 5.91, 2.5]]}}, "density": {"method": "The volume that VASP's r²SCAN gave after the learned potential's quench.", "known_error": "Against 31 measured amorphous metals it was 3% high on average, and its root-mean-square error in a change was 9%.", "g_per_cm3": 7.52}}